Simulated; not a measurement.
{"formula": "Sn6SiO8", "space_group": "P6_3mc", "property": "orbital make-up of the electronic states", "method": {"name": "r²SCAN, with Löwdin's projections of the states", "program": "our DFT code", "known_error": "In our tests on 61 crystals, our DFT code and VASP agreed within 0.05 eV on a centre and 1 point on a share nine times in ten, but another choice of orbitals often changes a share by 10 to 60% of itself, and typically moves a centre by 0.1 eV, or by 0.3 for an early metal's d and 0.7 for a metal's p."}, "notes": ["Our DFT code projects the states on free atoms' orbitals, made orthogonal by Löwdin's method, and our own script averages over energy, so counts and shares are approximate.", "A shell's centre is the mean energy of the middle 80% of its filled states, over all its element's atoms, and its marks are the means around their 10% and 90% points. Its count includes its share of the bonds, so a formally empty shell has one too.", "What a shell has below the lowest energy that is counted, as in the 2s bands of N, O and F, is left out, so its count can be short.", "Energies are from the valence-band top, and states are counted down to −12 eV, or −17 for Sn 5s. A shell may have gaps between its marks, so its centre is a mean and needn't be a level. Weight in a distant band can pull a mark far out, and the centre too.", "The shares of the highest filled and the lowest empty state are means over any states that are degenerate with them. Those within 0.3 eV can differ, since a flatter band nearby can outweigh that state.", "The rest of the states lies in shells that aren't named, such as most elements' outer s, or in no orbital, as between the atoms.", "These states are calculated without spin–orbit coupling, which would split Sn 5p.", "The remaining notes are on the crystal's structure and ground state.", "The gap in r²SCAN is typically 20 to 30% too narrow, by our tests."], "values": {"filled_shells": {"Sn 5s": {"electrons_per_atom": 1.5, "centre_eV": -4.28, "lower_mark_eV": -7.7, "upper_mark_eV": -0.3}, "Sn 5p": {"electrons_per_atom": 1.3, "centre_eV": -3.02, "lower_mark_eV": -5.9, "upper_mark_eV": -0.4}, "Si 3p": {"electrons_per_atom": 0.9, "centre_eV": -5.33, "lower_mark_eV": -7.2, "upper_mark_eV": -3.4}, "O 2p": {"electrons_per_atom": 5.0, "centre_eV": -3.83, "lower_mark_eV": -7.1, "upper_mark_eV": -1.6}}, "shares_within_0.3_eV_of_the_valence_band_top_percent": {"Sn 5s": 41, "O 2p": 33, "Sn 5p": 24, "the rest": 2}, "shares_within_0.3_eV_of_the_conduction_band_bottom_percent": {"Sn 5p": 77, "O 2p": 6, "Sn 5s": 2, "the rest": 15}, "shares_of_the_highest_filled_state_percent": {"Sn 5s": 42, "O 2p": 29, "Sn 5p": 28, "the rest": 1}, "shares_of_the_lowest_empty_state_percent": {"Sn 5p": 79, "O 2p": 4, "Sn 5s": 1, "the rest": 16}}, "structure": {"cell": {"a": 7.321, "c": 11.847}, "sites": [["Sn", "6c", 0.1723, 0.8277, 0], ["Sn", "6c", 0.4941, 0.5059, 0.2424], ["Si", "2b", "1/3", "2/3", 0.499], ["O", "2b", "1/3", "2/3", 0.3601], ["O", "2b", "1/3", "2/3", 0.9782], ["O", "6c", 0.1933, 0.8067, 0.1744], ["O", "6c", 0.4559, 0.5441, 0.546]], "relaxed_in": "r²SCAN", "starting_structure": "a measured one from the Crystallography Open Database"}, "ground_state": {"method": "r²SCAN", "program": "our DFT code", "energy_above_hull_meV_per_atom": 45, "magnetic_order": "none"}, "run_times": {"this_property": ["Our DFT code, r²SCAN single point with density of states (30 atoms, 48 k-points, 405-point k-mesh for the density of states): 2.3 min on 16 vCPUs (Intel Xeon)."]}}